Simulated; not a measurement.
{"formula": "C10H11BrO3", "space_group": "Cc", "property": "orbital make-up of the electronic states", "method": {"name": "r²SCAN+rVV10, with Löwdin's projections of the states", "program": "our DFT code", "known_error": "In our tests on 61 crystals, our DFT code and VASP agreed within 0.05 eV on a centre and 1 point on a share nine times in ten, but another choice of orbitals often changes a share by 10 to 60% of itself, and typically moves a centre by 0.1 eV, or by 0.3 for an early metal's d and 0.7 for a metal's p."}, "notes": ["Our DFT code projects the states on free atoms' orbitals, made orthogonal by Löwdin's method, and our own script averages over energy, so counts and shares are approximate.", "A shell's centre is the mean energy of the middle 80% of its filled states, over all its element's atoms, and its marks are the means around their 10% and 90% points. Its count includes its share of the bonds, so a formally empty shell has one too.", "What a shell has below the lowest energy that is counted, as in the 2s bands of N, O and F, is left out, so its count can be short.", "Energies are from the valence-band top, and states are counted down to −12 eV. A shell may have gaps between its marks, so its centre is a mean and needn't be a level. Weight in a distant band can pull a mark far out, and the centre too.", "The shares of the highest filled and the lowest empty state are means over any states that are degenerate with them. Those within 0.3 eV can differ, since a flatter band nearby can outweigh that state.", "The rest of the states lies in shells that aren't named, such as most elements' outer s, or in no orbital, as between the atoms.", "These states are calculated without spin–orbit coupling, which would split Br 4p.", "The remaining notes are on the crystal's structure and ground state.", "In a crystal of molecules, the gap in r²SCAN+rVV10 was typically 35 to 45% narrower than by G₀W₀ in our tests."], "structure": {"cell": {"a": 4.989, "b": 24.707, "c": 7.859, "beta": 105.74}, "sites": [["C", "4a", 0, 0.0836, 0], ["C", "4a", 0.0548, 0.2468, 0.5728], ["C", "4a", 0.0327, 0.1276, 0.1146], ["C", "4a", 0.135, 0.084, 0.8661], ["C", "4a", 0.1555, 0.3982, 0.9397], ["C", "4a", 0.1995, 0.1716, 0.095], ["C", "4a", 0.2532, 0.4129, 0.7802], ["C", "4a", 0.2976, 0.263, 0.1334], ["C", "4a", 0.3032, 0.1268, 0.8467], ["C", "4a", 0.3372, 0.1707, 0.9623], ["H", "4a", 0.0014, 0.3659, 0.9123], ["H", "4a", 0.112, 0.2107, 0.5109], ["H", "4a", 0.0768, 0.4201, 0.6649], ["H", "4a", 0.11, 0.0498, 0.7767], ["H", "4a", 0.1226, 0.2751, 0.0219], ["H", "4a", 0.2284, 0.2595, 0.683], ["H", "4a", 0.3281, 0.3885, 0.0539], ["H", "4a", 0.3331, 0.2936, 0.2368], ["H", "4a", 0.3847, 0.4491, 0.8066], ["H", "4a", 0.4143, 0.1267, 0.7459], ["H", "4a", 0.3679, 0.4501, 0.5117], ["O", "4a", 0.2223, 0.2143, 0.2087], ["O", "4a", 0.4128, 0.3677, 0.7502], ["O", "4a", 0.5037, 0.212, 0.9388], ["Br", "4a", 0.4719, 0.0385, 0.5062]], "relaxed_in": "r²SCAN+rVV10", "starting_structure": "a measured one from the Crystallography Open Database"}, "values": {"filled_shells": {"C 2p": {"electrons_per_atom": 2.7, "centre_eV": -5.52, "lower_mark_eV": -9.2, "upper_mark_eV": -1.4}, "H 1s": {"electrons_per_atom": 0.7, "centre_eV": -5.88, "lower_mark_eV": -9.9, "upper_mark_eV": -2.9}, "O 2p": {"electrons_per_atom": 4.2, "centre_eV": -4.87, "lower_mark_eV": -8.8, "upper_mark_eV": -1.2}, "Br 4p": {"electrons_per_atom": 5.1, "centre_eV": -2.64, "lower_mark_eV": -5.2, "upper_mark_eV": -1.8}}, "shares_within_0.3_eV_of_the_valence_band_top_percent": {"C 2p": 61, "O 2p": 34, "H 1s": 2, "the rest": 2}, "shares_within_0.3_eV_of_the_conduction_band_bottom_percent": {"C 2p": 47, "Br 4p": 26, "H 1s": 3, "O 2p": 2, "the rest": 22}, "shares_of_the_highest_filled_state_percent": {"C 2p": 58, "O 2p": 38, "H 1s": 2, "the rest": 2}, "shares_of_the_lowest_empty_state_percent": {"C 2p": 44, "Br 4p": 27, "H 1s": 4, "O 2p": 1, "the rest": 24}}, "ground_state": {"method": "r²SCAN+rVV10", "program": "our DFT code", "energy_above_hull_meV_per_atom": 249, "magnetic_order": "none"}, "notes_on_the_results": {"notes": ["The remaining notes are on the crystal's structure and ground state.", "Its volume ends 7% smaller than in the measured structure from which it began. The calculation leaves out thermal and zero-point expansion."]}, "run_times": {"this_property": ["Our DFT code, r²SCAN+rVV10 single point with density of states (50 atoms, 144 k-points, 1,152-point k-mesh for the density of states): 4.7 min on 16 vCPUs (AMD EPYC)."]}}